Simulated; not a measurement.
{"material": "Pd3TlH", "space_group": "Pm-3m (221)", "method": "Plane-wave PAW DFT in our DFT code, on a perfect, fully ordered crystal, which may really be disordered, or stable only at another pressure or temperature. The main method, r²SCAN, relaxed it at 0 K within its space group, and searched its primitive cell for a lower electronic or magnetic state. Its Fermi surface is in r²SCAN, PBEsol, LAK (the meta-GGA of Lebeda, Aschebrock and Kümmel), HSE06 and r²SCAN with spin–orbit coupling, all from that structure and any moments, with no further search. Spin–orbit coupling is left out unless it's named. The interpolated bands were cut into sheets at a row of energies, for a thermal mean at 295 K, and Chambers's formula was summed over the electrons' semiclassical orbits on them, without magnetic breakdown. Except in any section on phonons, the scattering isn't calculated. Every state is assumed to have either the same mean free path λ or the same relaxation time, whose size then cancels from the weak-field Hall coefficient.", "definitions": "The Hall tensor R is that of E = (R B) × J, and is negative for electrons. Its mean is a third of its trace. The Hall density is 1/|eR|, from that mean, and counts the carriers only for a single round pocket. ρλ is the resistivity times an equal path, and its mean is that of the mean conductivity. The Hall mobility is the size of the mean R over the mean resistivity, so in an anisotropic metal it mixes directions. It's left out where the anisotropy is extreme, or puts it above the mobility for every choice of axes. The ballistic conductance is per area of the named plane. x lies along a, y in the plane of a and b, and z at right angles to both.", "tests": "Our tests, as shares of a Hall tensor's largest component (or of 0.5e-10 m³/C, if that is more), for assumed scattering: in the main method, finer meshes and sheets moved about 4,000 metals' tensors at 0 K by a median 0.3%, about one in 100 by over 10%, and the worst by 56%. Our own sum over the triangles stands in for the orbits where the usual sheets failed, where ρλ differs over tenfold between directions, or where the tensors at 0 and 295 K lie very far apart. In PBEsol, VASP with BoltzTraP2 repeated 131 cells of up to 8 atoms within a median 2.5% for equal paths and 5% for equal times, though a tenth were over about 20% off, and the worst 73%. The finer settings moved the mean transverse magnetoresistance at 100 T nm by a median 0.3% of itself and up to 20%, where it's over 0.001%. HSE06's k-mesh is twice as coarse as the others', and neither it nor the phonons' meshes were tested.", "lab_check": "Our Hall coefficients missed their lab check, which was fixed beforehand for equal paths. In 15 nonmagnetic compounds at room temperature, two of them silicides and none an aluminide, the main method's differed from the measured ones by a median 59%, with one sign wrong, and 5 of 14 elements' signs were wrong too. For equal times the compounds' differed by 57%, with no sign wrong. With the phonons' own scattering they differed by 39%, with no sign wrong, in the 14 that gave a value. Most of the measurements are of films or were read off figures, and three doubtful ones were left out. Other studies of three of our worst misses, which we looked for only afterwards, differ from those used by up to tenfold and lie nearer to ours, so these figures may overstate our errors up to twofold.", "doubts": ["Some of these results are doubtful; see the notes after them."], "with_the_phonons'_scattering": "Its phonons weren't calculated, so its stability is unchecked too.", "Hall_coefficient_at_295_K_for_assumed_scattering_1e-10_m3_C": {"r²SCAN": {"equal_mean_free_paths": 0.74, "equal_relaxation_times": -7.94}, "PBEsol": {"equal_mean_free_paths": 2.56, "equal_relaxation_times": -7.66}, "LAK": {"equal_mean_free_paths": -1.2, "equal_relaxation_times": -7.57}, "HSE06": {"equal_mean_free_paths": -0.366, "equal_relaxation_times": -7.2}, "r²SCAN with spin–orbit coupling": {"equal_mean_free_paths": 3.27, "equal_relaxation_times": -6.75}}, "its_mean_for_equal_paths": {"sign": "The methods disagree on its sign.", "range_across_methods_1e-10_m3_C": 4.47, "as_percent_of_their_mean_size": 270.0, "equal_times_give_the_opposite_sign_in": ["r²SCAN", "PBEsol", "r²SCAN with spin–orbit coupling"]}, "from_that_mean": {"LAK": {"sign": "as of electrons", "Hall_density_1e22_per_cm3": 5.21, "Hall_density_per_atom": 0.714, "Hall_mobility_for_each_nm_of_path_cm2_V_s": 0.24}, "HSE06": {"sign": "as of electrons", "Hall_density_1e22_per_cm3": 17.0, "Hall_density_per_atom": 2.34, "Hall_mobility_for_each_nm_of_path_cm2_V_s": 0.0777}}, "by_band_in_r²SCAN_for_equal_paths": {"about": "The bands near the Fermi level, upwards in energy, but for those with next to no part. Two that a screw axis sticks together on a face of the zone count as one.", "bands": [{"percent_of_the_conductivity": 55.3, "part_of_the_mean_Hall_coefficient_1e-10_m3_C": 14.9}, {"percent_of_the_conductivity": 24.7, "part_of_the_mean_Hall_coefficient_1e-10_m3_C": -7.36}, {"percent_of_the_conductivity": 20.0, "part_of_the_mean_Hall_coefficient_1e-10_m3_C": -6.78}]}, "magnetoresistance": {"about": "The rise of the resistivity in a field, in % and to no finer than 0.001, for equal paths. It depends only on the field times the path. A mean is over fields and currents along x, y and z. These values have no lab check.", "transverse_mean": {"r²SCAN": {"100 T nm": 1.3, "1000 T nm": 54.0}, "PBEsol": {"100 T nm": 1.4, "1000 T nm": 59.0}, "LAK": {"100 T nm": 1.2, "1000 T nm": 49.0}, "HSE06": {"100 T nm": 1.2, "1000 T nm": 49.0}, "r²SCAN with spin–orbit coupling": {"100 T nm": 1.4, "1000 T nm": 60.0}}, "longitudinal_mean": {"r²SCAN": {"100 T nm": 0.23, "1000 T nm": 5.8}, "PBEsol": {"100 T nm": 0.31, "1000 T nm": 8.4}, "LAK": {"100 T nm": 0.15, "1000 T nm": 3.4}, "HSE06": {"100 T nm": 0.17, "1000 T nm": 4.1}, "r²SCAN with spin–orbit coupling": {"100 T nm": 0.29, "1000 T nm": 8.5}}}, "Fermi_surface": {"r²SCAN": {"rho_lambda_1e-16_ohm_m2": 48.7, "mean_speed_1e5_m_s": 7.33, "ballistic_conductance_1e15_S_m2": {"(001)": 0.151, "(110)": 0.154, "(111)": 0.157}}, "PBEsol": {"rho_lambda_1e-16_ohm_m2": 47.8, "mean_speed_1e5_m_s": 6.72, "ballistic_conductance_1e15_S_m2": {"(001)": 0.156, "(110)": 0.158, "(111)": 0.159}}, "LAK": {"rho_lambda_1e-16_ohm_m2": 49.9, "mean_speed_1e5_m_s": 7.62, "ballistic_conductance_1e15_S_m2": {"(001)": 0.145, "(110)": 0.15, "(111)": 0.154}}, "HSE06": {"rho_lambda_1e-16_ohm_m2": 47.1, "mean_speed_1e5_m_s": 8.66, "ballistic_conductance_1e15_S_m2": {"(001)": 0.155, "(110)": 0.159, "(111)": 0.163}}, "r²SCAN with spin–orbit coupling": {"rho_lambda_1e-16_ohm_m2": 47.4, "mean_speed_1e5_m_s": 6.5, "ballistic_conductance_1e15_S_m2": {"(001)": 0.158, "(110)": 0.159, "(111)": 0.159}}}, "at_0_K": {"Hall_coefficient_1e-10_m3_C": {"r²SCAN": {"equal_mean_free_paths": 0.781, "equal_relaxation_times": -7.99}, "PBEsol": {"equal_mean_free_paths": 2.66, "equal_relaxation_times": -7.69}, "LAK": {"equal_mean_free_paths": -1.21, "equal_relaxation_times": -7.62}, "HSE06": {"equal_mean_free_paths": -0.361, "equal_relaxation_times": -7.23}, "r²SCAN with spin–orbit coupling": {"equal_mean_free_paths": 3.35, "equal_relaxation_times": -6.75}}, "largest_change_of_a_component_with_finer_meshes_and_sheets_in_r²SCAN": {"equal_mean_free_paths": {"1e-10_m3_C": 0.004, "percent_of_the_largest_component": 0.5}, "equal_relaxation_times": {"1e-10_m3_C": 0.002, "percent_of_the_largest_component": 0.0}}}, "copper_calculated_likewise": {"Hall_coefficient_at_295_K_1e-10_m3_C": {"with_the_phonons'_scattering": {"r²SCAN": -0.399, "PBEsol": -0.389, "RPBE": -0.477}, "equal_mean_free_paths": {"r²SCAN": -0.357, "PBEsol": -0.358, "LAK": -0.35, "HSE06": -0.375}, "equal_relaxation_times": {"r²SCAN": -0.452, "PBEsol": -0.453, "LAK": -0.444, "HSE06": -0.472}}, "transverse_magnetoresistance_at_100_T_nm_percent": {"r²SCAN": 0.027, "PBEsol": 0.027, "LAK": 0.027, "HSE06": 0.028}}, "structure_in_r²SCAN": {"conventional_cell": {"lengths_A": [4.092, 4.092, 4.092], "angles_deg": [90.0, 90.0, 90.0]}, "primitive_vectors_A": [[4.092, 0.0, 0.0], [0.0, 4.092, 0.0], [0.0, 0.0, 4.092]], "fractional_sites": [["Pd", 0.0, 0.5, 0.5], ["Pd", 0.5, 0.0, 0.5], ["Pd", 0.5, 0.5, 0.0], ["Tl", 0.0, 0.0, 0.0], ["H", 0.5, 0.5, 0.5]]}, "notes_on_the_results": {"doubts": ["The mean Hall coefficient's sign depends on the scattering: r²SCAN's for equal paths is the opposite of that for equal times, and so may be wrong.", "In r²SCAN its bands' parts of the mean Hall coefficient for equal paths nearly cancel, so unequal scattering could change even its sign."]}, "run_times": ["r²SCAN relaxation of the crystal, with a search for lower electronic states, in our DFT code (5 atoms): 51 s on 32 vCPUs (AMD EPYC).", "r²SCAN Fermi sheets at 295 K, with their orbits in a magnetic field, in our DFT code (5 atoms): 35 s on 16 vCPUs (AMD EPYC 9755).", "r²SCAN Fermi sheets at 0 K, with their orbits in a magnetic field, in our DFT code, 2 runs (5 atoms): 10 s each on 16 vCPUs (AMD EPYC, Intel Xeon).", "PBEsol Fermi sheets at 295 K, with their orbits in a magnetic field, in our DFT code (5 atoms): 22 s on 16 vCPUs (AMD EPYC 9755).", "PBEsol Fermi sheets at 0 K, with their orbits in a magnetic field, in our DFT code (5 atoms): 11 s on 16 vCPUs (Intel Xeon).", "LAK Fermi sheets at 295 K, with their orbits in a magnetic field, in our DFT code (5 atoms): 22 s on 16 vCPUs (AMD EPYC 9755).", "LAK Fermi sheets at 0 K, with their orbits in a magnetic field, in our DFT code (5 atoms): 8 s on 16 vCPUs (AMD EPYC).", "HSE06 Fermi sheets at 295 K, with their orbits in a magnetic field, in our DFT code (5 atoms): 28 s on 16 vCPUs (AMD EPYC).", "HSE06 Fermi sheets at 0 K, with their orbits in a magnetic field, in our DFT code (5 atoms): 24 s on 16 vCPUs (Intel Xeon).", "r²SCAN with spin–orbit coupling Fermi sheets at 295 K, with their orbits in a magnetic field, in our DFT code (5 atoms): 27 s on 16 vCPUs (AMD EPYC).", "r²SCAN with spin–orbit coupling Fermi sheets at 0 K, with their orbits in a magnetic field, in our DFT code (5 atoms): 25 s on 16 vCPUs (Intel Xeon)."]}